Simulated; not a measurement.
{"formula": "BaCaCdCl6", "space_group": "P-31c", "property": "band gap", "method": {"name": "HSE06, without phonons or spin–orbit coupling, but for the values that name the coupling", "program": "dft"}, "structure": {"cell": {"a": 6.909, "c": 13.088}, "sites": [["Ba", "2b", 0, 0, 0], ["Ca", "2c", "1/3", "2/3", 0.25], ["Cd", "2d", "2/3", "1/3", 0.25], ["Cl", "12i", 0.01, 0.3693, 0.6341]], "relaxed_in": "r²SCAN+rVV10", "starting_structure": "a calculated one from the Alexandria database"}, "values": {"band_gap_eV": 5.92, "gap_type": "direct", "valence_top_at": "Γ", "conduction_bottom_at": "Γ", "least_direct_gap_eV": 5.92, "band_gap_with_spin_orbit_eV": 5.9}, "ground_state": {"method": "r²SCAN+rVV10", "program": "dft", "energy_above_hull_meV_per_atom": 48, "band_gap_eV": 5.12, "magnetic_order": "none"}, "notes_on_the_results": {"notes": ["The gap with spin–orbit coupling is HSE06's, less the 0.02 eV that the coupling takes from the gap in r²SCAN on this structure."], "on_the_method": {"known_error": "In our tests on ten ionic halides to which it gave 4 to 6 eV, HSE06 was 1.1 to 2.6 eV narrower than the measured band gap."}}, "run_times": {"this_property": ["HSE06 single point with band energies (18 atoms, 12 k-points, bands at 3 k-points): 44 s on 16 vCPUs (Intel Xeon).", "r²SCAN single point, 2 runs (18 atoms): 13 s (32 k-points) and 20 s (75 k-points) on 4 vCPUs (Intel Xeon).", "r²SCAN single point with band energies (18 atoms, 32 k-points, bands at 24 k-points): 11 s on 16 vCPUs (Intel Xeon).", "r²SCAN single point with band energies (18 atoms, 32 k-points, bands at 4 k-points): 13 s on 4 vCPUs (Intel Xeon).", "r²SCAN+SOC single point with band energies (18 atoms, 32 k-points, with a search for the band edges over many further k-points): 27 s on 16 vCPUs (Intel Xeon).", "Together these used 25 vCPU-minutes.", "Of these, the runs added for a study of the band edges with spin–orbit coupling (methods run: r²SCAN, r²SCAN+SOC) used 13 vCPU-minutes.", "A calculation may also rest on runs that weren't added for it."]}}